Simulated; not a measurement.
{"fragment": "AlHI2", "formula": "AlHI2", "face": "θ-CuAl₂(101)", "about": "Part of a network of reactions for the thermal atomic layer deposition of CuAl2 on itself. The slab was cut from the crystal at rev-vdW-DF2's lattice (a = 6.044, c = 4.870 Å), and is 6.3 Å thick, with its lowest 42% of atoms held and Al and Cu outermost. In rev-vdW-DF2 its surface energy is 20% above that of the lowest face that was tried, (001), at chemical potentials midway between those of the film's equilibria with its two neighbouring solids. In rev-vdW-DF2's tests of this slab with Cl, CO and an adatom, a finer k-mesh than the energies' moved an energy of adsorption by up to 0.03 eV (2.5%), a wider cell (where the site was the same) by 0.01 eV (1.1%), and more held layers by 0.11 eV (10.4%), where the percentages are of those energies' mean size. By rev-vdW-DF2's static energies this ending would take up more Al even at the film's Al-poor limit, so a lone fragment here binds to a face that would probably be partly covered. The film is taken to be this form of the crystal, though it may grow in another, or be amorphous.", "method": "Plane-wave PAW DFT. rev-vdW-DF2 made the structures and vibrations, from starts that learned potentials proposed, and r²SCAN+rVV10, optB88-vdW and RPBE are single points on those structures. optB88-vdW is close kin to rev-vdW-DF2, so their agreement shows little, and RPBE has no dispersion, so it binds large fragments too weakly. A star marks what is adsorbed. Each fragment is alone in its cell on a clean face, where a film that grows is crowded and rough. Energies are electronic, with no zero-point energy unless they say so. The slab is Al48Cu24, with its lowest 30 atoms held, in a cell of 1.41 nm² by 22.5 Å, with a dipole correction. Its k-mesh is 2×2 shifted for structures and 3×3 shifted for energies, which are extrapolated from a Gaussian smearing of 0.2 eV. Each energy had a search for lower electronic states. rev-vdW-DF2's also tested for a magnet, and the other methods have spin only where it found one. Free molecules and solids were relaxed in rev-vdW-DF2 too, in cells and meshes of their own, and each method has one cutoff for them and the slab. Atoms count as bonded within 1.22 times the sum of their covalent radii plus 0.1 Å, and hollows of different stacking aren't told apart. Wavenumbers are with the slab held still, so by the reduced mass the stretch of a bond to one of its atoms is too low, by up to about half where that atom is much the lighter.", "search": "The learned potential PET-MAD relaxed 112 starts, which were made by docking it at random sites. It then tried 64 changes to the lowest. Another learned potential relaxed 144 more starts. DFT relaxed 5 of the proposed structures.", "known_errors": ["Against 9 binding energies of H, O and small molecules on Ru, Rh and Ir, derived from measurements, the mean absolute error was 0.33 eV (29% of the mean size) in rev-vdW-DF2, 0.49 (43%) in r²SCAN+rVV10, 0.33 (29%) in optB88-vdW and 0.29 (25%) in RPBE. In rev-vdW-DF2, all of them were too strong. RPBE's error is mostly that of NH₃ and two alkanes, which it binds too weakly or not at all. In rev-vdW-DF2, 7 differences between them of over 0.2 eV (0.61 on average) were 25% off, and 100% had the right sign. So rev-vdW-DF2 missed our pass mark (0.2 eV and 25%, with differences under 50% off and 85% right in sign). Trends between faces are barely tested. No measured case had a halogen, a precursor or a large ligand, or was on Mo or a compound.", "In all 26 whole reactions that were checked against tabulated enthalpies (of metal halides, carbonyls and RuO₄), all four methods put the way from the gaseous precursor to the film too far uphill, by a mean 1.6 to 1.9 eV a molecule (47% to 57% of the mean size). Their spread doesn't show this error, and how it's shared among the steps is unknown.", "A random 75 early fragments were searched again, about three times as hard and from another seed. In rev-vdW-DF2 that found a state over 0.1 eV lower (3% of a mean formation energy) in 6 of them, by at most 0.8 eV. The larger ones among them had had about 50 to 65 starts on PET-MAD, where later ones have 112."], "first_starts_that_became_something_else_on_PET-MAD": {"AlHI* + I*": 29, "AlI2* + H*": 7, "AlH* + 2 I*": 4, "AlI* + H* + I*": 3, "others": 1}, "adsorption_energy_eV": {"reaction": "AlHI2(g) → AlHI2*", "rev-vdW-DF2": -1.76, "r²SCAN+rVV10": -2.03, "optB88-vdW": -1.76, "RPBE": -0.88, "range": "1.15 eV, 72% of their mean size (0.27 eV without RPBE)", "signs": "agree"}, "formation_energy_eV": {"reaction": "Al(solid) + 2 HI(g) → AlHI2* + 0.5 H2(g)", "rev-vdW-DF2": -3.18, "r²SCAN+rVV10": -3.48, "optB88-vdW": -3.39, "RPBE": -2.32, "range": "1.16 eV, 38% of their mean size (0.30 eV without RPBE)", "signs": "agree"}, "desorption": {"about": "Whole, by detailed balance with an ideal gas, assuming that every collision sticks with no barrier, on 15 sites a nm². It may react sooner. The adsorbate's atoms vibrate harmonically on a rigid slab, with imaginary modes and those under 50 cm⁻¹ raised to that, which understates the entropy of what is loosely bound.", "°C": [200, 300, 400], "rev-vdW-DF2_zero_point_change_on_adsorbing_eV": 0.01, "free_energy_of_adsorption_at_10_Pa_eV": {"rev-vdW-DF2": [-0.46, -0.2, 0.06], "r²SCAN+rVV10": [-0.73, -0.47, -0.22], "optB88-vdW": [-0.46, -0.2, 0.05], "RPBE": [0.42, 0.68, 0.93]}, "log10_rate_constant_per_s": {"rev-vdW-DF2": [-1.2, 1.9, 4.0], "r²SCAN+rVV10": [-4.1, -0.5, 2.0], "optB88-vdW": [-1.2, 1.9, 4.0], "RPBE": [8.2, 9.6, 10.6], "range": [12.3, 10.1, 8.6], "range_without_RPBE": [2.9, 2.4, 2.0]}}, "in_rev-vdW-DF2": {"bonded": "Al to 1 Cu; I to 1 Al (×2)", "bonds_to_the_slab_Å": {"Al1–Cu(s)": [2.36], "I3–Al(s)": [2.94], "I4–Al(s)": [2.68]}, "own_bonds_Å": {"Al1–H2": 1.59, "Al1–I3": 2.71, "Al1–I4": 2.92}, "bader_charge_e": -0.22, "bader_charges_e": {"Al1": 1.83, "H2": -0.68, "I3": -0.69, "I4": -0.68}, "work_function_eV": {"clean": 4.6, "with_it": 4.72}, "d_band_centre_of_the_bonded_atoms_when_clean_eV": -3.3, "largest_move_of_a_slab_atom_Å": 0.29, "wavenumbers_cm-1": "19 21 26 47 61 85 138 198 261 486 491 1855", "poses_and_their_eV_above_it_on_the_structures_mesh": [["Al to 1 Cu; I to 1 Al (×2)", 0.0], ["Al to 2 Al and 1 Cu; H to 1 Al; I to 1 Al", 0.08], ["Al to 3 Al and 1 Cu; H to 1 Al; I to 1 Al", 0.12], ["Al to 1 Al and 1 Cu; H to 1 Al", 0.16]], "structure_Å": "Al1 0.00 0.00 1.96; H2 0.35 0.83 3.27; I3 -2.39 -1.15 2.51; I4 1.85 -2.20 2.50; Cu(s) 0.32 0.26 -0.36; Al(s) -3.89 -1.35 -0.01; Al(s) 1.94 -1.52 -0.10"}, "run_times": ["a search for a fragment's poses with the learned potential PET-MAD (76 atoms): 429 s on 16 vCPUs (Intel Xeon).", "relaxations with a learned potential, and not DFT (76 atoms): 22 s on one shared H100.", "rev-vdW-DF2 relaxation of a slab, 6 runs (72 to 76 atoms): 53 to 121 s each on 16 vCPUs (AMD EPYC, Intel Xeon).", "rev-vdW-DF2 single point on a slab, with a search for lower electronic states, 4 runs (72 to 76 atoms): 18 to 276 s each on 16 vCPUs (AMD EPYC, Intel Xeon).", "r²SCAN+rVV10 single point on a slab, with a search for lower electronic states, 2 runs (72 to 76 atoms): 134 to 152 s each on 16 vCPUs (AMD EPYC, Intel Xeon).", "optB88-vdW single point on a slab, with a search for lower electronic states, 2 runs (72 to 76 atoms): 28 to 39 s each on 16 vCPUs (AMD EPYC, Intel Xeon).", "RPBE single point on a slab, with a search for lower electronic states, 2 runs (72 to 76 atoms): 21 to 118 s each on 16 vCPUs (AMD EPYC, Intel Xeon).", "rev-vdW-DF2 force constants of an adsorbate by finite differences in the DFT code (76 atoms): 261 s on 16 vCPUs (AMD EPYC)."]}